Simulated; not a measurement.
{"formula": "Co3GeSi2", "space_group": "P6/mmm", "property": "Raman spectrum", "method": {"name": "harmonic modes at Γ, from force constants by perturbation theory in r²SCAN", "program": "The DFT code, with our own scripts for the modes and their symmetries", "known_error": "In our tests on 8 metals, half of 23 measured Raman lines were met within 2.1%, but three were 13 to 15% off; none of those crystals had an imaginary mode at Γ."}, "notes": ["The lines' areas aren't calculated.", "The k-points can move a metal's low modes far: in our tests a denser mesh raised one by half in one metal, and made a large imaginary one real in another.", "The remaining notes are on the crystal's structure and ground state.", "r²SCAN puts the magnetic metals Cr, Fe and Co too low in energy beside many of their compounds, so one that has been made can seem unstable, most of all where that element is among its competing phases."], "caution": "Some of these results are doubtful; see the notes after them.", "values": {"lines_allowed_by_symmetry": 1, "strongest_line_cm-1": null, "strongest_line_percent_of_area": null, "strongest_line_efficiency_1e-9_per_cm_per_sr": null, "total_efficiency_1e-9_per_cm_per_sr": null, "lines": [{"frequency_cm-1": 292, "symmetry": "E2g", "kinetic_energy_and_motion": "Si 100%"}], "optical_modes_by_where_symmetry_allows_them": {"Raman": "E2g", "infrared": "2A2u + 3E1u", "neither Raman nor infrared": "B1g + B1u + B2u + E2u"}}, "structure": {"cell": {"a": 4.863, "c": 3.689}, "sites": [["Co", "3f", 0.5, 0, 0], ["Ge", "1a", 0, 0, 0], ["Si", "2d", "1/3", "2/3", 0.5]], "relaxed_in": "r²SCAN", "starting_structure": "a calculated one from the Alexandria database"}, "ground_state": {"method": "r²SCAN", "program": "dft", "energy_above_hull_meV_per_atom": 99, "magnetic_order": "none"}, "notes_on_the_results": {"notes": ["In r²SCAN the crystal has no gap, so any laser would be in resonance.", "No strongest line or area counts as a value, since the structure is unstable as calculated.", "An imaginary frequency means that in r²SCAN the crystal would distort along that vibration. Moving the atoms along the vibration at 127i cm⁻¹ would lower the space group to P-62m.", "An imaginary mode, B1u at 127i cm⁻¹, isn't Raman-active, and so isn't among the lines.", "Its harmonic spectrum, by frozen waves, has a mode of 122i cm⁻¹ at Γ, so the crystal may distort at 0 K, and all of this is for the undistorted structure."]}, "run_times": {"this_property": ["r²SCAN DFPT Γ-point phonons with their ground state (6 atoms, 1,400 k-points): 7.0 min on 16 vCPUs (Intel Xeon)."]}}